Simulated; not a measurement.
{"material": "amorphous Ge₀.₉Ga₀.₁O₁.₉₅ on monolayer WSe₂", "family": "amorphous insulators on monolayer channels", "design": {"channel": "WSe2", "host": "Ge", "guest": "Ga", "share": 0.1, "nitrogen": 0}, "what": "one periodic stack of amorphous Ge₀.₉Ga₀.₁O₁.₉₅ and monolayer WSe₂, with two interfaces", "formula": "Ga4W12Ge40H8O90Se24", "method": "A stack is periodic, with one perfect trigonal prismatic sheet of 12 formula units between the two faces of a film of the insulator. The film was melted and quenched alone by the learned potential PET-MAD, with every mass set to 25 u, and four hydrogens on each face, which extra anions balance (two H₂O in an oxide). Restraints kept it within 21 Å, the anions apart, and each hydrogen on an anion near its face. That potential, with D3's dispersion, laid the sheet on the film and set the stack's height. Then r²SCAN+rVV10 relaxed its atoms for up to about eight steps at Γ, and r²SCAN at one other k-point lined up the sheet and the film's middle by the potentials at their atoms. The insulator's edges are medians over 6 cells of the glass alone, which PET-MAD quenched and r²SCAN relaxed. They are from PBE0 with 1/ε∞ of exact exchange, in one snapshot of PET-MAD's zero-point and 300 K vibrations. The sheet is cut from the 2H crystal, as r²SCAN+rVV10 relaxes that. Its edges are the free sheet's in HSE06, each moved as spin–orbit coupling moves r²SCAN's. The code is our DFT code, but for the crystal, the spin–orbit shifts and the glass's ε∞, which are VASP's.", "check_against_measurements": {"summary": "This method failed its check, against 20 barriers for holes by photoemission on MoS₂ and WS₂ of one or more layers. A change of insulator was 1.31 eV off (root mean square), where 0.5 was allowed and predicting no change gives 1.28. The values were 1.0 eV off, and the worst, one each of TiO₂ and ZnO, 2.5 eV. Three changes of channel on silica were 0.95 eV off, against 0.57. Six conduction edges by internal photoemission were from 0.4 eV too low to 1.4 eV too high. These figures are from before hydrogen was tethered to the anions in the melt. The channel's gap, which the barrier for electrons subtracts, is unchecked, as are the density, the permittivity and the bonds.", "properties": {}}, "caveats": ["The barriers rest on the dipoles of the film's faces, which the potential and the assumed amount of hydrogen set, and the standard errors leave that out. The potential feels no long-range field, and nothing keeps a film unpolarised. So a stack's barriers are for the film's middle, between faces whose own can differ by 2 eV. An insulator that is grown on a sheet may meet it quite differently, and its screening of the sheet's gap isn't included.", "A stack has a gap if r²SCAN gives it over 0.3 eV at its one k-point. The others are averaged in, and the mean is unsound if they are the majority.", "By our own rule, a cell is partly crystallised if its cations' strongest Bragg peak is over half a perfect crystal's. Glassy ones have 0.15 to 0.4 of it, and some lie between.", "The hybrid's gaps of these glasses can miss those of real films by about 2 eV either way. Silica's is 9.9 eV against a measured 8.9 (Afanas'ev and Stesmans, 2000).", "The quick quench leaves defects in some films, such as molecules of water, or silicon with under four anions."], "this_stack": {"electron_barrier_ev": -0.182, "hole_barrier_ev": 5.046, "r2scan_gap_at_one_k_point_ev": 1.351}, "mean_of_all_stacks": {"electron_barrier_ev": -0.31, "hole_barrier_ev": 5.174, "percent_with_a_gap": 93.75}, "partly_crystallised": false, "strongest_bragg_peak_of_the_cations": 0.203, "closest_pair_across_without_hydrogen": {"atoms": "Se–O", "angstrom": 2.96}, "hydrogens_on_no_anion": 0, "quench_ps": 15.3, "structure_from_learned_potential": {"lattice_angstrom": [[11.424, 0.0, 0.0], [-5.712, 9.894, 0.0], [0.0, 0.0, 27.348]], "sites_fractional": [["W", 0.1673, 0.6651, 0.0595], ["Se", 0.8332, 0.3327, 0.9985], ["Se", 0.8351, 0.332, 0.1204], ["W", 0.3346, 0.0, 0.0592], ["Se", 0.0006, 0.6656, 0.9992], ["Se", 0.0018, 0.6656, 0.1209], ["W", 0.168, 0.167, 0.0579], ["Se", 0.8354, 0.8306, 0.0007], ["Se", 0.8349, 0.8336, 0.1211], ["W", 0.3344, 0.4993, 0.0592], ["Se", 0.9995, 0.1652, 0.9974], ["Se", 0.0023, 0.167, 0.1186], ["W", 0.5018, 0.8327, 0.0595], ["Se", 0.1681, 0.4997, 0.9981], ["Se", 0.1671, 0.4983, 0.1198], ["W", 0.5011, 0.3321, 0.0595], ["Se", 0.167, 0.9978, 0.9982], ["Se", 0.1688, 0.0033, 0.119], ["W", 0.6676, 0.6652, 0.0606], ["Se", 0.3361, 0.3339, 0.9979], ["Se", 0.3334, 0.3323, 0.1197], ["W", 0.8345, 0.9993, 0.0593], ["Se", 0.5028, 0.6664, 0.9989], ["Se", 0.4997, 0.6653, 0.1205], ["W", 0.6674, 0.1661, 0.0596], ["Se", 0.3346, 0.8323, 0.9987], ["Se", 0.3345, 0.8327, 0.1199], ["W", 0.834, 0.4985, 0.0601], ["Se", 0.5013, 0.1659, 0.9984], ["Se", 0.5003, 0.1655, 0.1205], ["W", 0.0021, 0.8326, 0.0604], ["Se", 0.6682, 0.4996, 0.9992], ["Se", 0.667, 0.4979, 0.121], ["W", 0.0007, 0.3328, 0.0585], ["Se", 0.668, 0.9994, 0.9987], ["Se", 0.6681, 0.9995, 0.1203], ["O", 0.5412, 0.1091, 0.4946], ["Ge", 0.8666, 0.9255, 0.8458], ["O", 0.5637, 0.4859, 0.2502], ["O", 0.989, 0.0448, 0.4598], ["Ge", 0.0775, 0.9275, 0.7772], ["Ge", 0.8758, 0.8859, 0.3104], ["O", 0.1585, 0.83, 0.7732], ["O", 0.7528, 0.0174, 0.4039], ["O", 0.2804, 0.7183, 0.2732], ["O", 0.6367, 0.056, 0.635], ["O", 0.5035, 0.3027, 0.7117], ["O", 0.1697, 0.7851, 0.4042], ["O", 0.9682, 0.0629, 0.644], ["O", 0.2108, 0.0244, 0.5007], ["O", 0.0834, 0.6207, 0.8446], ["O", 0.2713, 0.0439, 0.8798], ["O", 0.9339, 0.2549, 0.7806], ["O", 0.0322, 0.9587, 0.2785], ["Ge", 0.9001, 0.3628, 0.7467], ["Ge", 0.603, 0.6748, 0.7841], ["O", 0.7711, 0.7195, 0.2947], ["O", 0.4468, 0.625, 0.3129], ["O", 0.0217, 0.526, 0.3452], ["Ga", 0.593, 0.6128, 0.2985], ["Ge", 0.1164, 0.2064, 0.6243], ["Ge", 0.6196, 0.3971, 0.2852], ["Ge", 0.2076, 0.7186, 0.5941], ["Ge", 0.8694, 0.1333, 0.2689], ["O", 0.3897, 0.3155, 0.8424], ["Ge", 0.9179, 0.5503, 0.6324], ["O", 0.8756, 0.6599, 0.6035], ["Ge", 0.5804, 0.6898, 0.6758], ["O", 0.7896, 0.8808, 0.9033], ["Ge", 0.6244, 0.1421, 0.2925], ["Ge", 0.961, 0.332, 0.5688], ["O", 0.957, 0.8979, 0.549], ["O", 0.0079, 0.7024, 0.2727], ["O", 0.5026, 0.7525, 0.6381], ["Ge", 0.3287, 0.1462, 0.8276], ["O", 0.7907, 0.9649, 0.2857], ["O", 0.3705, 0.1191, 0.5927], ["O", 0.7704, 0.0013, 0.7144], ["Ge", 0.7129, 0.2108, 0.5104], ["Ge", 0.8735, 0.9445, 0.6886], ["O", 0.0458, 0.5273, 0.7483], ["O", 0.0797, 0.4386, 0.2638], ["O", 0.1868, 0.3835, 0.8348], ["Ge", 0.3991, 0.3706, 0.6965], ["O", 0.2269, 0.4457, 0.3308], ["O", 0.6932, 0.3562, 0.5148], ["O", 0.4735, 0.5854, 0.8268], ["Ga", 0.2882, 0.9995, 0.6414], ["Ga", 0.8126, 0.1885, 0.3876], ["Ge", 0.3694, 0.5522, 0.3742], ["O", 0.7442, 0.8197, 0.4654], ["O", 0.3281, 0.5008, 0.216], ["O", 0.9117, 0.9075, 0.3722], ["Ga", 0.2835, 0.5603, 0.2698], ["O", 0.5925, 0.4658, 0.3421], ["O", 0.5414, 0.891, 0.5512], ["O", 0.1048, 0.9082, 0.6374], ["O", 0.8996, 0.6574, 0.7767], ["O", 0.8119, 0.1806, 0.5509], ["O", 0.3308, 0.406, 0.7478], ["O", 0.5336, 0.6802, 0.3978], ["O", 0.3339, 0.0227, 0.7043], ["O", 0.7655, 0.3803, 0.7711], ["O", 0.8575, 0.2792, 0.6896], ["O", 0.2562, 0.9293, 0.3136], ["O", 0.9817, 0.5518, 0.4565], ["O", 0.3707, 0.8148, 0.4733], ["Ge", 0.0363, 0.9418, 0.4916], ["O", 0.125, 0.7745, 0.5551], ["O", 0.2614, 0.5893, 0.4099], ["O", 0.5016, 0.5167, 0.6619], ["O", 0.7912, 0.4501, 0.2871], ["O", 0.0048, 0.335, 0.4005], ["Ge", 0.9815, 0.4014, 0.4561], ["Ge", 0.5331, 0.2628, 0.4855], ["O", 0.4108, 0.2877, 0.513], ["Ge", 0.8454, 0.947, 0.4236], ["O", 0.3465, 0.8681, 0.6222], ["O", 0.5142, 0.973, 0.2799], ["O", 0.199, 0.0988, 0.7839], ["O", 0.9556, 0.3326, 0.8834], ["Ge", 0.0017, 0.6897, 0.4223], ["O", 0.5217, 0.2722, 0.4214], ["Ge", 0.5177, 0.8983, 0.6136], ["O", 0.2857, 0.6478, 0.5606], ["Ge", 0.125, 0.8743, 0.2716], ["O", 0.4573, 0.1348, 0.7988], ["O", 0.194, 0.9083, 0.2128], ["O", 0.0967, 0.6268, 0.6417], ["O", 0.5363, 0.2256, 0.2745], ["O", 0.4174, 0.8492, 0.3685], ["O", 0.0497, 0.3952, 0.5126], ["O", 0.8842, 0.4196, 0.5921], ["O", 0.0667, 0.327, 0.6132], ["O", 0.8904, 0.647, 0.3723], ["O", 0.6383, 0.5541, 0.7564], ["O", 0.7576, 0.7806, 0.6667], ["Ge", 0.4729, 0.144, 0.7349], ["O", 0.7535, 0.1771, 0.2484], ["Ge", 0.2873, 0.15, 0.5462], ["Ge", 0.5964, 0.6704, 0.4548], ["O", 0.9613, 0.1012, 0.8501], ["O", 0.688, 0.2015, 0.3503], ["Ge", 0.0122, 0.269, 0.8366], ["O", 0.0055, 0.1806, 0.2291], ["O", 0.6059, 0.1113, 0.7325], ["O", 0.8188, 0.5066, 0.6851], ["O", 0.2548, 0.2546, 0.6633], ["O", 0.1612, 0.1828, 0.5658], ["O", 0.8105, 0.2582, 0.4542], ["O", 0.9672, 0.7878, 0.4606], ["Ge", 0.7207, 0.1118, 0.6916], ["Ge", 0.7696, 0.5229, 0.7444], ["O", 0.7317, 0.8286, 0.806], ["O", 0.994, 0.8849, 0.8353], ["Ge", 0.343, 0.4195, 0.8113], ["Ge", 0.0516, 0.6565, 0.785], ["Ge", 0.9229, 0.5851, 0.3181], ["O", 0.6248, 0.5331, 0.4486], ["O", 0.4824, 0.6404, 0.5025], ["Ge", 0.0128, 0.8151, 0.587], ["Ge", 0.3645, 0.8604, 0.3096], ["O", 0.9677, 0.9211, 0.7329], ["O", 0.3686, 0.4064, 0.3971], ["Ge", 0.0556, 0.3969, 0.3329], ["Ge", 0.5257, 0.4184, 0.4026], ["O", 0.5359, 0.7163, 0.7345], ["Ge", 0.4205, 0.7457, 0.5198], ["O", 0.9356, 0.2202, 0.3252], ["Ge", 0.3049, 0.7598, 0.4156], ["H", 0.2457, 0.8631, 0.2088], ["H", 0.0757, 0.3649, 0.2446], ["H", 0.0478, 0.127, 0.2364], ["H", 0.3988, 0.4799, 0.223], ["H", 0.9969, 0.4295, 0.8787], ["H", 0.1264, 0.7031, 0.8635], ["H", 0.7044, 0.7975, 0.9016], ["H", 0.1732, 0.9945, 0.8786]]}, "structure_after_r2scan": {"lattice_angstrom": [[11.424, 0.0, 0.0], [-5.712, 9.894, 0.0], [0.0, 0.0, 27.348]], "sites_fractional": [["W", 0.2438, 0.7356, 0.0566], ["Se", 0.9095, 0.4022, 0.9958], ["Se", 0.9107, 0.4021, 0.1181], ["W", 0.4113, 0.0694, 0.0569], ["Se", 0.0766, 0.736, 0.996], ["Se", 0.0769, 0.734, 0.1179], ["W", 0.2447, 0.2373, 0.0565], ["Se", 0.9126, 0.9031, 0.9973], ["Se", 0.9113, 0.9028, 0.119], ["W", 0.4097, 0.5686, 0.0572], ["Se", 0.0765, 0.2353, 0.9956], ["Se", 0.0794, 0.2378, 0.1174], ["W", 0.5773, 0.9026, 0.0575], ["Se", 0.244, 0.5692, 0.9955], ["Se", 0.2427, 0.5692, 0.1177], ["W", 0.5772, 0.4024, 0.0569], ["Se", 0.2433, 0.0687, 0.9964], ["Se", 0.2455, 0.0719, 0.1176], ["W", 0.7444, 0.736, 0.0577], ["Se", 0.4113, 0.4034, 0.9956], ["Se", 0.4107, 0.4023, 0.118], ["W", 0.9111, 0.0694, 0.0575], ["Se", 0.5771, 0.7356, 0.9969], ["Se", 0.5763, 0.7349, 0.1186], ["W", 0.7439, 0.2353, 0.0571], ["Se", 0.4114, 0.9026, 0.9959], ["Se", 0.4094, 0.9021, 0.1182], ["W", 0.9099, 0.5684, 0.057], ["Se", 0.5777, 0.2358, 0.9958], ["Se", 0.5773, 0.2358, 0.1182], ["W", 0.0778, 0.9024, 0.0578], ["Se", 0.7438, 0.5699, 0.9961], ["Se", 0.7437, 0.5683, 0.1184], ["W", 0.077, 0.4029, 0.0565], ["Se", 0.7441, 0.0683, 0.9962], ["Se", 0.7443, 0.0693, 0.1185], ["O", 0.5299, 0.0942, 0.491], ["Ge", 0.8414, 0.8856, 0.8451], ["O", 0.5467, 0.4776, 0.2514], ["O", 0.9703, 0.0265, 0.4639], ["Ge", 0.062, 0.908, 0.7782], ["Ge", 0.8572, 0.8767, 0.314], ["O", 0.1366, 0.8059, 0.7696], ["O", 0.7403, 0.0129, 0.4085], ["O", 0.2623, 0.708, 0.2777], ["O", 0.615, 0.0403, 0.6342], ["O", 0.4919, 0.2845, 0.7086], ["O", 0.1465, 0.7727, 0.4038], ["O", 0.946, 0.0411, 0.6438], ["O", 0.191, 0.9987, 0.5011], ["O", 0.023, 0.5926, 0.8418], ["O", 0.2797, 0.0104, 0.8789], ["O", 0.9047, 0.2247, 0.7808], ["O", 0.0169, 0.9552, 0.286], ["Ge", 0.8801, 0.3386, 0.7471], ["Ge", 0.5751, 0.6444, 0.7833], ["O", 0.7559, 0.7103, 0.2973], ["O", 0.433, 0.6189, 0.3143], ["O", 0.9986, 0.51, 0.3467], ["Ga", 0.5777, 0.605, 0.2992], ["Ge", 0.098, 0.1812, 0.6245], ["Ge", 0.6033, 0.389, 0.2858], ["Ge", 0.1864, 0.6941, 0.5989], ["Ge", 0.8502, 0.1205, 0.2681], ["O", 0.3629, 0.2889, 0.8473], ["Ge", 0.8921, 0.5205, 0.6309], ["O", 0.8559, 0.637, 0.6039], ["Ge", 0.566, 0.6689, 0.6761], ["O", 0.7682, 0.8311, 0.9024], ["Ge", 0.6085, 0.1333, 0.294], ["Ge", 0.9491, 0.3109, 0.566], ["O", 0.9405, 0.8783, 0.5522], ["O", 0.9967, 0.6999, 0.2766], ["O", 0.5066, 0.7398, 0.6339], ["Ge", 0.3185, 0.1236, 0.8311], ["O", 0.772, 0.9558, 0.2896], ["O", 0.3481, 0.083, 0.5935], ["O", 0.741, 0.9705, 0.7106], ["Ge", 0.7007, 0.1978, 0.5078], ["Ge", 0.8568, 0.9231, 0.69], ["O", 0.0252, 0.5024, 0.7476], ["O", 0.0643, 0.434, 0.2636], ["O", 0.1565, 0.3508, 0.8327], ["Ge", 0.3822, 0.3487, 0.6964], ["O", 0.2115, 0.4384, 0.3307], ["O", 0.6752, 0.3392, 0.5153], ["O", 0.4448, 0.5551, 0.8255], ["Ga", 0.2662, 0.9739, 0.645], ["Ga", 0.8031, 0.18, 0.3865], ["Ge", 0.3521, 0.5433, 0.3744], ["O", 0.7208, 0.8076, 0.4691], ["O", 0.3144, 0.4928, 0.2172], ["O", 0.8858, 0.8885, 0.3765], ["Ga", 0.27, 0.5539, 0.2698], ["O", 0.5767, 0.457, 0.3434], ["O", 0.5084, 0.8752, 0.5517], ["O", 0.0821, 0.8848, 0.6417], ["O", 0.8791, 0.6411, 0.759], ["O", 0.7981, 0.1618, 0.5475], ["O", 0.3081, 0.3705, 0.7487], ["O", 0.5146, 0.671, 0.3999], ["O", 0.3149, 0.0074, 0.7073], ["O", 0.7468, 0.3615, 0.7695], ["O", 0.8428, 0.2568, 0.6893], ["O", 0.2458, 0.9281, 0.3143], ["O", 0.9767, 0.5428, 0.459], ["O", 0.3355, 0.7933, 0.4762], ["Ge", 0.016, 0.9207, 0.4941], ["O", 0.1122, 0.7589, 0.5598], ["O", 0.2425, 0.5785, 0.4102], ["O", 0.481, 0.4955, 0.6615], ["O", 0.7753, 0.4446, 0.2871], ["O", 0.9952, 0.3234, 0.3998], ["Ge", 0.9739, 0.3912, 0.4548], ["Ge", 0.5165, 0.2456, 0.4851], ["O", 0.3928, 0.262, 0.5156], ["Ge", 0.8253, 0.9341, 0.4276], ["O", 0.3255, 0.8382, 0.6298], ["O", 0.5004, 0.9631, 0.2831], ["O", 0.1857, 0.0753, 0.7892], ["O", 0.9222, 0.2845, 0.8845], ["Ge", 0.9809, 0.6733, 0.424], ["O", 0.5019, 0.2605, 0.4218], ["Ge", 0.4982, 0.8792, 0.6147], ["O", 0.2634, 0.6248, 0.564], ["Ge", 0.11, 0.8734, 0.2741], ["O", 0.4515, 0.1292, 0.7988], ["O", 0.165, 0.9184, 0.2142], ["O", 0.0695, 0.5984, 0.6444], ["O", 0.5196, 0.2167, 0.2774], ["O", 0.3988, 0.8428, 0.3717], ["O", 0.0404, 0.376, 0.5107], ["O", 0.8732, 0.4013, 0.5874], ["O", 0.0502, 0.3029, 0.6115], ["O", 0.8669, 0.6279, 0.3751], ["O", 0.6091, 0.5216, 0.7562], ["O", 0.7458, 0.7521, 0.673], ["Ge", 0.4597, 0.1285, 0.7353], ["O", 0.7353, 0.1677, 0.2495], ["Ge", 0.2698, 0.1213, 0.5473], ["Ge", 0.5748, 0.6578, 0.4568], ["O", 0.9356, 0.062, 0.8464], ["O", 0.6756, 0.1931, 0.3515], ["Ge", 0.9831, 0.2303, 0.8364], ["O", 0.978, 0.1717, 0.2248], ["O", 0.5896, 0.0915, 0.7319], ["O", 0.7749, 0.4594, 0.6784], ["O", 0.2388, 0.2318, 0.6625], ["O", 0.1441, 0.155, 0.5668], ["O", 0.7995, 0.2554, 0.4526], ["O", 0.9424, 0.7648, 0.4643], ["Ge", 0.7029, 0.0916, 0.6903], ["Ge", 0.7391, 0.4926, 0.7381], ["O", 0.7074, 0.7979, 0.8032], ["O", 0.9648, 0.8417, 0.8322], ["Ge", 0.3154, 0.3869, 0.8126], ["Ge", 0.0209, 0.6337, 0.7802], ["Ge", 0.9059, 0.5767, 0.3193], ["O", 0.6037, 0.5208, 0.4505], ["O", 0.4577, 0.6252, 0.5038], ["Ge", 0.9942, 0.7938, 0.5902], ["Ge", 0.3485, 0.8532, 0.3119], ["O", 0.9652, 0.9342, 0.7355], ["O", 0.3513, 0.3977, 0.3978], ["Ge", 0.0398, 0.3877, 0.331], ["Ge", 0.5078, 0.4083, 0.4033], ["O", 0.5101, 0.6885, 0.7333], ["Ge", 0.3916, 0.7263, 0.5212], ["O", 0.9216, 0.2102, 0.3241], ["Ge", 0.2816, 0.7475, 0.4164], ["H", 0.217, 0.8774, 0.2033], ["H", 0.0527, 0.362, 0.2415], ["H", 0.0313, 0.128, 0.2293], ["H", 0.3848, 0.4709, 0.2233], ["H", 0.96, 0.3817, 0.8832], ["H", 0.037, 0.6667, 0.8628], ["H", 0.6723, 0.7676, 0.9], ["H", 0.2403, 0.0303, 0.907]]}, "definitions": "The barrier for holes is the channel's valence edge less the insulator's, and that for electrons is the insulator's conduction edge less the channel's. By our own rule, the glass's valence edge passes over one filled level for every 20 anions, which in oxides usually puts it 0.2 to 0.7 eV under the highest, and with nitrogen can put it further. Its conduction edge passes over up to as many empty levels that are spread over fewer than ten atoms.", "run_times": ["r²SCAN and HSE06 on the channel in our DFT code, 2 runs (3 to 12 atoms): 24 to 45 s each on 16 vCPUs (AMD EPYC, Intel Xeon).", "melt, quench and vibrations of the glass with PET-MAD, 6 runs (115 atoms): 2,161 to 2,364 s each on 4 vCPUs (AMD EPYC).", "r²SCAN relaxation of the glass in our DFT code, 6 runs (115 atoms): 174 to 769 s each on 16 vCPUs (AMD EPYC, Intel Xeon).", "levels of the glass in our DFT code, once with HSE06 and twice with dielectric-dependent PBE0, 6 runs (115 atoms): 509 to 985 s each on 16 vCPUs (AMD EPYC, Intel Xeon).", "melt and quench of the film with PET-MAD, 16 runs (142 atoms): 1,406 to 2,376 s each on 4 vCPUs (AMD EPYC, Intel Xeon).", "relaxation of the sheet on the film with PET-MAD and D3, 16 runs (178 atoms): 425 to 786 s each on 4 vCPUs (AMD EPYC).", "r²SCAN+rVV10 relaxation of the stack in our DFT code, 16 runs (178 atoms): 83 to 462 s each on 16 vCPUs (AMD EPYC, Intel Xeon)."]}